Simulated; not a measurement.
{"formula": "NaLiHg2F6", "space_group": "R-3", "property": "refractive index and optical absorption", "method": {"name": "r²SCAN by independent particles, moved to HSE06's gap, without excitons, local fields, phonons or spin–orbit coupling", "program": "dft", "known_error": "In our tests on 54 crystals with direct gaps over 1.2 eV, it missed the refractive index measured below the gap by 3% on average, while Abbe numbers were about a quarter too high, and absorption near the edge was often only half the measured."}, "notes": ["If p, d or f levels of Hg form a band edge, spin–orbit coupling mixes them, which can brighten a weak or forbidden transition, though not one that parity forbids, and can shrink the spread between polarisations.", "The onsets share the error of HSE06's gap. In our tests on 150 semiconductors to which it gave 1 to 4 eV, HSE06 missed the measured gap by 0.3 eV on average, and was up to about 1 eV too narrow in ionic ones.", "The remaining notes are on the crystal's structure and ground state.", "The gap of a halide in r²SCAN is typically 25 to 35% too narrow, by our tests.", "With spin–orbit coupling a gap in r²SCAN is usually too narrow, so it needn't be nearer the real one than the gap without."], "caution": "Some of these results are doubtful; see the notes after them.", "values": {"refractive_index_at_long_wavelengths": 1.65, "electronic_permittivity": 2.73, "refractive_index_at_589_nm": 1.68, "refractive_index_at_589_nm_by_polarisation": {"across c": 1.7, "along c": 1.63}, "birefringence_at_long_wavelengths": 0.061, "birefringence_at_589_nm": 0.067, "abbe_number": 33, "onset_of_direct_absorption_at_1_per_μm_eV": 4.27, "onset_above_band_gap_eV": 0.3, "onset_of_direct_absorption_at_10_per_μm_eV": 4.93, "direct_absorption_at_589_nm_per_μm": 0, "efficiency_of_an_ideal_solar_cell_0.5_μm_thick_by_direct_absorption_percent": 0.0}, "structure": {"cell": {"a": 5.723, "c": 13.462}, "sites": [["Na", "3a", 0, 0, 0], ["Li", "3b", 0, 0, 0.5], ["Hg", "6c", 0, 0, 0.2681], ["F", "18f", 0.0318, 0.3021, 0.5845]], "relaxed_in": "r²SCAN", "starting_structure": "a calculated one from the Alexandria database"}, "ground_state": {"method": "r²SCAN", "program": "dft", "energy_above_hull_meV_per_atom": 35, "magnetic_order": "none"}, "notes_on_the_results": {"notes": ["Every transition is moved up by 1.36 eV, which makes the least direct gap 3.96 eV, as in HSE06. That is also its band gap.", "The transition across r²SCAN's least direct gap, at Γ, is forbidden or nearly so: its Kane energy 2|p|²/m is under 0.01 eV. The first transition at that point whose mean Kane energy is 1 eV or more lies 0.30 eV higher.", "Direct absorption that is under 1 per μm, but can still matter in a thick piece, begins at the least direct gap of 3.96 eV.", "Some polarisation reaches 1 per μm at 4.25 eV, and at 4.57 eV all of them do, a spread of 0.32 eV. By axis, it is first reached at 4.25 eV across c and 4.57 eV along c.", "Up to 11 eV, the mean ε₂, smoothed by 0.1 eV, has peaks of 2.0 at 6.6 eV and 0.74 at 9.4 eV.", "Spin–orbit coupling, which is left out, narrows the least direct gap by 0.19 eV, and may move the onsets by as much."]}, "run_times": {"this_property": ["HSE06 single point (10 atoms, 4×4×4 k-mesh): 11 s on 16 vCPUs (Intel Xeon).", "r²SCAN single point with independent-particle optics (10 atoms, 5×5×5 k-mesh, 76 bands, k·p interpolation between the k-points): 42 s on 4 vCPUs (Intel Xeon).", "r²SCAN single point with independent-particle optics (10 atoms, 5×5×5 k-mesh, 1 k-point for the optics, 16 empty bands): 11 s on 4 vCPUs (Intel Xeon).", "Together these used 6.5 vCPU-minutes."]}}